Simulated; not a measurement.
{"formula": "La2S3", "space_group": "Pnma", "property": "point defect", "of": {"defect": "S vacancy", "site": ["S", "4c", 0.3714, 0.25, 0.567]}, "method": {"name": "r²SCAN+rVV10 supercell at one k-point, searched from several starting structures in PBEsol, corrected for its size, and set against HSE06's band edges", "program": "VASP 6.6.1, with our DFT code for the band edges and the permittivity, and pydefect 0.10.1 for the correction", "known_error": "Seven anion vacancies' levels were 0.6 eV from measured ones on average; formation energies were 0.5 eV off for Schottky and Frenkel pairs, nearly all in halides, and a like calculation of neutral oxygen vacancies was 0.8 eV off."}, "notes": ["The remaining notes are on the crystal's structure and ground state.", "The gap in r²SCAN+rVV10 is typically 20 to 30% too narrow, by our tests."], "caution": "Some of these results are doubtful; see the notes after them.", "structure": {"cell": {"a": 7.587, "b": 4.15, "c": 15.844}, "sites": [["La", "4c", 0.145, 0.25, 0.2045], ["La", "4c", 0.2645, 0.25, 0.9558], ["S", "4c", 0.0103, 0.25, 0.3903], ["S", "4c", 0.1462, 0.25, 0.7802], ["S", "4c", 0.3714, 0.25, 0.567]], "relaxed_in": "r²SCAN+rVV10", "starting_structure": "a measured one from the Crystallography Open Database"}, "values": {"host_band_gap_eV": 1.73, "stable_charges": [2, 1, 0], "further_charges_may_be_stable": true, "transition_levels": [{"charges": "+2/+1", "above_valence_band_eV": 1.65, "below_conduction_band_eV": 0.08, "kind": "shallow donor"}, {"charges": "+1/0", "above_valence_band_eV": 1.71, "below_conduction_band_eV": 0.02, "kind": "shallow donor"}], "formation_energy_with_fermi_level_at_valence_band_top_eV": {"+2": -2.74, "+1": -1.09, "0": 0.62}, "formation_energy_with_fermi_level_in_mid_gap_eV": -1.01, "growth_for_these_energies": {"favours_the_defect": "most", "chemical_potentials_from_elements_at_0_K_eV": {"S": -2.83}, "in_equilibrium_with": ["solid LaS from the Materials Project"]}, "opposite_growth": {"chemical_potentials_from_elements_at_0_K_eV": {"S": -0.41}, "in_equilibrium_with": ["solid La₁₀S₁₉ from the Materials Project"], "adds_to_formation_energy_eV": 2.41}}, "ground_state": {"method": "r²SCAN+rVV10", "program": "our DFT code", "energy_above_hull_meV_per_atom": 0, "magnetic_order": "none"}, "notes_on_the_results": {"notes": ["Charges from +2 to 0 were calculated, in a supercell of 80 atoms whose images lie 11.2 Å apart. There, at one mean-value k-point, away from Γ, VASP relaxed seven defect structures with PBEsol, and then, with r²SCAN+rVV10, the best at each charge that the defect held. A relaxation stops, often at its first step in the second functional, once it is predicted to gain under 4 meV more in the first or 8 meV in the second, and that gain is counted. One that runs out of steps may have up to 50 meV left. The size correction (after Kumagai and Oba) uses a static permittivity of 18 to 20 by axis. Of three sites it is on the one that is lowest at a charge of +2, by 0.21 and 0.46 eV in PBEsol. Its other charges were started only there, and on another site its levels may differ.", "Aligned by the mean electrostatic potential, HSE06's valence-band top lies 0.32 eV below r²SCAN+rVV10's, and its conduction-band bottom 0.12 eV above r²SCAN+rVV10's, whose gap is 1.29 eV with the supercell's settings. Unless it is said below, a deep level stays put while those edges move, so its depth changes by that edge's shift.", "The level (+2/+1) is shallow: no deeper state of its electron was found by a search that began in PBEsol, and a hydrogen-like model with a calculated band mass of 0.49 free-electron masses binds it by roughly 0.076 eV. The level (+1/0) is shallow: no deeper state of its electron was found by a search that began in PBEsol, and a hydrogen-like model with a calculated band mass of 0.49 free-electron masses binds it by roughly 0.019 eV.", "At a charge of +2, its 5 nearest La (at first 2.91 to 3.01 Å away) move about 0.2 Å outwards, and its nearest S (at first 3.20 Å away) moves about 0.4 Å inwards.", "Much of the conduction-band bottom lies on La, whose 4f levels r²SCAN+rVV10 misplaces, so the defect's levels are less sure than usual. No run was made at a negative charge, since the search stops where PBEsol shows no level of the defect's own for more electrons, so such a state isn't ruled out.", "With the Fermi level less than 1.37 eV above the valence-band top its energy is below zero, so it would form until it had pushed the Fermi level back.", "The remaining notes are on the crystal's structure and ground state.", "Learned potentials relaxed some other structures of this formula and put them higher, and DFT didn't calculate them, so one may still be lower."]}, "run_times": {"this_property": ["Our DFT code, r²SCAN single point, 2 runs (20 atoms): 29 s (24 k-points) and 52 s (80 k-points) on 4 vCPUs (AMD EPYC).", "Our DFT code, r²SCAN single point with band energies (20 atoms, 24 k-points, bands at 44 k-points): 15 s on 16 vCPUs (AMD EPYC).", "Our DFT code, r²SCAN single point with band energies (20 atoms, 24 k-points, bands at 4 k-points): 21 s on 4 vCPUs (AMD EPYC).", "Our DFT code, HSE06 single point with band energies (20 atoms, 30 k-points, bands at 1 k-point): 2.1 min on 32 vCPUs (AMD EPYC).", "Our DFT code, r²SCAN single point with band energies (20 atoms, 40 k-points, bands at 4 k-points): 22 s on 4 vCPUs (AMD EPYC).", "Our DFT code, r²SCAN DFPT Γ-point phonons, permittivity and Born charges with their ground state (20 atoms, 40 k-points, further k-points of its own for the field's response): 1.7 min on 16 vCPUs (AMD EPYC).", "pydefect, finite-size charge corrections, 6 runs: 2 to 5 s each on 4 vCPUs, summing to 17 s.", "Its runs, timed or not, include those on the perfect crystal, and any on an element, but not those behind its hull of competing phases."]}}